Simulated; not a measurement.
{"formula": "Zn0.125Mg0.875GeO3", "space_group": "R-3", "property": "random alloy", "of": {"alloy": "Zn1-xMgxGeO3", "x": 0.875}, "method": {"name": "r²SCAN on a special quasirandom cell of 120 atoms, at 0 K and without the entropy of mixing; the gap is HSE06's without spin–orbit coupling, self-consistent on one k-point, plus what a dense mesh adds in the end members, and with degenerate band edges averaged", "program": "The DFT code, and icet 4.0 for the arrangement", "known_error": "In our tests on crystals other than halides to which it gave 4 to 6 eV, HSE06 missed 14 measured band gaps by 0.4 eV on average, nearly always too narrow, and 28 edges of absorption by as much, either way."}, "notes": ["In our tests two codes' mixing energies differed by up to 1.3 meV per atom, which here would be 0.06 eV in the interaction parameter.", "The cell holds only 3 Zn atoms, so it is a rough stand-in for a random alloy.", "The distances are means over each shared site's 6 nearest atoms.", "The formation energy is relative to hcp Mg, hcp Zn, diamond Ge and O₂ molecules.", "Coordinates of k are in the reciprocal axes of the conventional cell."], "caution": "Some of these results are doubtful; see the notes after them.", "structure": {"cell": {"a": 4.945, "c": 13.766}, "sites": [[{"Zn": 0.125, "Mg": 0.875}, "6c", 0, 0, 0.1404], ["Ge", "6c", 0, 0, 0.3459], ["O", "18f", 0.0172, 0.376, 0.9228]], "relaxed_in": "r²SCAN", "starting_structure": "one between the relaxed ZnGeO3 and MgGeO3, both begun in the structure of ZnGeO3, which is a calculated one from the Materials Project"}, "values": {"band_gap_eV": 5.62, "band_gap_with_spin_orbit_eV": 5.62, "gap_type": null, "bowing_at_this_x_eV": null, "end_members_gaps_in_this_structure_eV": {"ZnGeO3": 4.42, "MgGeO3": 5.94}, "mixing_energy_meV_per_atom": -0.4, "interaction_parameter_eV_per_shared_site": -0.02, "formation_energy_eV_per_atom": -2.27, "density_g_per_cm3": 5.13, "volume_Å3_per_atom": 9.72, "volume_above_vegards_law_percent": 0.0, "mean_nearest_neighbour_distances_Å": {"Zn–O": 2.14, "Mg–O": 2.1}}, "ground_state": {"method": "r²SCAN", "program": "dft", "energy_above_hull_meV_per_atom": 11}, "notes_on_the_results": {"notes": ["The valence top has only 28% of its weight near k = (0.3, −0.13, 0.26), unlike an end member's, so the gap counts as neither direct nor indirect. It may be narrower in a larger cell.", "The bowing has no value, since a band edge is unlike the end members'. Taken as they stand, the gaps would give 1.21 eV.", "Among measured and predicted phases the hull is of MgGeO3 (C2/c), MgZnGeO4 (P4_122) and GeO2 (P4_2/mnm), and lies 11 meV per atom below the end members in this structure, from which the mixing energy is taken.", "The structure is the supercell's average, in ZnGeO3's symmetry, and the atoms lie up to 0.11 Å from its sites. A learned potential took the relaxation's first steps, and DFT finished it."]}, "run_times": {"this_property": ["r²SCAN single point, 2 runs (10 atoms): 12 s (98 k-points, spin-polarised) and 21 s (432 k-points) on 4 vCPUs (AMD EPYC).", "r²SCAN relaxation (10 atoms, 98 k-points, 6 steps): 7 s on 4 vCPUs (Intel Xeon 6975P-C).", "r²SCAN single point with band energies, 3 runs (10 atoms, 98 k-points): from 5 s (bands at 22 k-points) to 12 s (bands at 139 k-points) on 4 vCPUs (AMD EPYC), summing to 23 s.", "The learned potential PET-MAD, first guess at the structure, which DFT may not use (10 atoms): 19 s on 4 vCPUs (AMD EPYC).", "r²SCAN single point, 4 runs (10 atoms): from 5 s (96 k-points) to 6 s (432 k-points) on 4 vCPUs (AMD EPYC), summing to 22 s.", "r²SCAN relaxation (10 atoms, 100 k-points, 4 steps): 6 s on 4 vCPUs (AMD EPYC).", "r²SCAN relaxation (120 atoms, 2×2×2 k-mesh, 4 steps): 58 s on 16 vCPUs (AMD EPYC).", "r²SCAN single point with band energies, 4 runs (10 atoms): from 3 s (12 k-points, bands at 4 k-points) to 11 s (100 k-points, bands at 139 k-points) on 4 vCPUs (AMD EPYC), summing to 22 s.", "r²SCAN single point with band energies (120 atoms, 1 k-point, bands at 10 k-points): 42 s on 16 vCPUs (AMD EPYC).", "The learned potential PET-MAD, relaxations of the shaken end members, with the choice of their supercell (120 atoms): 38 s on 4 vCPUs (Intel Xeon).", "HSE06 single point with band energies, 4 runs (10 atoms, bands at 4 k-points): from 12 s to 16 s (both of those: 4×4×4 k-mesh) on 16 vCPUs (AMD EPYC), summing to 55 s.", "icet and the learned potential PET-MAD, search for a special quasirandom structure, and its relaxation to start DFT from (120 atoms): 29 s on 4 vCPUs (Intel Xeon).", "r²SCAN+SOC single point with band energies, 2 runs (10 atoms, 12 k-points, bands at 4 k-points): 6 s each on 4 vCPUs (AMD EPYC).", "HSE06 single point with unfolded bands (120 atoms, 1 k-point, bands at 4 k-points): 23 min on 16 vCPUs (AMD EPYC).", "Together these used 7.0 vCPU-hours.", "Its runs, timed or not, include those on its pure end members."]}}